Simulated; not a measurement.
{"material": "CuPd(110) on NbC(001) (rock salt structure)", "family": "metal films on conducting carbides and nitrides", "design": {"metal": "CuPd(110)", "substrate": "NbC(001)"}, "interface": "CuPd(110) on NbC(001) (rock salt structure)", "metal_structure": "caesium chloride", "model": "A clean film on a clean face, at 0 K. It is strained to a common cell with at least six of its atoms to a layer, and never to a smaller one or a multiple of that, even where the two lattices match, so it usually meets the face at many different sites. The work of adhesion is the work to part them, or twice the metal's surface energy if that is less. The contact angle follows from it by the Young–Dupré equation.", "method": "r²SCAN+rVV10 with PAW at 450 eV, in the DFT code. The learned potential PET-MAD searched for the face's reconstruction and the film's placing, and DFT relaxed the lowest that it found, with the ceramic's lower half held and the film's outer layers rigid. There is no dipole correction. Each material's crystal and surface energy, and an insulator's band edges, were calculated once beforehand, and aren't among this design's timed runs.", "check_against_measurements": {"summary": "The work of adhesion was compared with published wetting, mostly read at second hand (Samsonov 1980, Xiao 1996, Nicholas 1998, Frage 2002, and others). Nearly all is of liquid drops, whose works were divided by 0.78, the median ratio of the liquids' measured tensions to the calculated surface energies. Only six pairs on these crystals were scored, too few for a verdict. Changes between Ag, Cu, Co and Ni on TiN were 0.89 J/m² off, against 1.68 for predicting none. The one change of substrate was 2.7 J/m² off, against a single doubtful angle for Co on ZrN, so the least change is supported only for a change of metal. On TiN and TiC, Ag, Cu, Co and Sn came out 0.5 to 1.2 J/m² too high. Pairs that reacted in the laboratory or were disputed were left out, though some are allowed here, such as Co on TiC. The angle was not scored, and the height is unchecked. Those six are all on the rock salt structure. Two that were found later, Cu on Mo₂C and Ag on Ti₂SnC, were missed by 0.1 and 0.2 J/m². The second was calculated to wet fully, so its value is just twice silver's surface energy. The other structures are unchecked, as are films of Sb, Bi and compounds.", "properties": {"work of adhesion": {"bar": "missed, with an error in a change of 1.30 J/m² where at most 0.45 was allowed, on 4 independent changes where 8 were needed", "least_change_taken_as_resolved": "1.5 J/m²"}}}, "warnings": ["The film is perfectly ordered, and none of its elements is let gather at a face. Its contact angle is only formal."], "work_of_adhesion_J_per_m2": 2.73, "work_to_part_J_per_m2": 2.73, "work_to_part_before_sides_relax_J_per_m2": 3.07, "work_to_part_by_PET_MAD_J_per_m2": 2.07, "given_back_as_sides_relax_J_per_m2": {"film": 0.25, "ceramic": 0.09}, "contact_angle_degrees": 67, "metal_surface_energy_J_per_m2": 1.95, "ceramic_surface_energy_mean_of_both_faces_J_per_m2": 1.97, "first_layer_above_highest_ceramic_atom_angstrom": 2.19, "first_layer_to_nearest_ceramic_atom": {"Cu–Nb": {"least_angstrom": 2.65, "mean_angstrom": 2.74, "film_atoms": 5, "film_atoms_near_the_least": 5, "near_means_within_angstrom": 0.35}, "Cu–C": {"least_angstrom": 2.11, "mean_angstrom": 2.56, "film_atoms": 5, "film_atoms_near_the_least": 2, "near_means_within_angstrom": 0.35}, "Pd–Nb": {"least_angstrom": 2.6, "mean_angstrom": 2.71, "film_atoms": 5, "film_atoms_near_the_least": 5, "near_means_within_angstrom": 0.35}, "Pd–C": {"least_angstrom": 2.26, "mean_angstrom": 2.49, "film_atoms": 5, "film_atoms_near_the_least": 4, "near_means_within_angstrom": 0.35}}, "in_the_top_angstrom_of_a_cell_of_the_bare_face": "1 C and 1 Nb", "area_angstrom2": 60.1, "film_principal_strains": [0.0122, -0.0457], "angle_as_laid_between_film_shortest_in_plane_bond_and_face_shortest_repeat_degrees": 7.1, "k_mesh": [4, 3, 1], "crystals": ["CuPd is indexed in Pm-3m, with a = 2.966 Å, as DFT relaxed it. It started from the Crystallography Open Database's entry 9008813, which PET-MAD relaxed first."], "structure_relaxed_by_PET_MAD": {"cell_angstrom": [[3.165, 6.329, 0.0], [-6.329, 6.329, 0.0], [0.0, 0.0, 26.496]], "elements": ["Nb", "Nb", "Nb", "Nb", "Nb", "Nb", "C", "C", "C", "C", "C", "C", "Nb", "Nb", "Nb", "Nb", "Nb", "Nb", "C", "C", "C", "C", "C", "C", "Nb", "Nb", "Nb", "Nb", "Nb", "Nb", "C", "C", "C", "C", "C", "C", "Nb", "Nb", "Nb", "Nb", "Nb", "Nb", "C", "C", "C", "C", "C", "C", "Pd", "Pd", "Pd", "Pd", "Pd", "Cu", "Cu", "Cu", "Cu", "Cu", "Pd", "Pd", "Pd", "Pd", "Pd", "Cu", "Cu", "Cu", "Cu", "Cu", "Pd", "Pd", "Pd", "Pd", "Pd", "Cu", "Cu", "Cu", "Cu", "Cu", "Pd", "Pd", "Pd", "Pd", "Pd", "Cu", "Cu", "Cu", "Cu", "Cu"], "positions_angstrom": [[-1.583, 4.746, 5.676], [-1.583, 7.911, 5.676], [-1.583, 11.076, 5.676], [-4.747, 7.911, 5.676], [1.582, 4.746, 5.676], [1.582, 7.911, 5.676], [-3.165, 6.328, 5.5], [-3.165, 9.492, 5.5], [3.164, 6.328, 5.5], [-0.001, 3.163, 5.5], [-0.001, 6.328, 5.5], [-0.001, 9.492, 5.5], [-3.164, 3.164, 7.774], [-3.164, 6.329, 7.774], [-3.164, 9.494, 7.774], [0.0, 0.0, 7.774], [0.0, 3.164, 7.774], [0.0, 6.329, 7.774], [-1.582, 4.747, 7.774], [-1.582, 7.911, 7.774], [-4.747, 4.747, 7.774], [-4.747, 7.911, 7.774], [1.582, 4.747, 7.774], [-1.582, 1.582, 7.774], [-1.566, 4.724, 9.969], [-1.568, 7.896, 9.955], [-4.748, 4.758, 9.958], [-4.756, 7.924, 9.969], [1.582, 4.73, 9.989], [-1.571, 1.592, 9.992], [-3.159, 6.324, 10.008], [-3.152, 9.486, 10.019], [-0.004, -0.003, 10.04], [0.004, 3.159, 10.062], [0.012, 6.32, 10.037], [-3.167, 3.161, 10.02], [-3.179, 3.186, 12.142], [-3.159, 6.333, 12.115], [-3.134, 9.463, 12.142], [-6.32, 6.314, 12.169], [0.011, 3.161, 12.229], [-0.001, 6.33, 12.164], [-1.59, 4.728, 12.302], [-1.581, 7.895, 12.327], [-1.566, 11.079, 12.316], [-4.723, 7.914, 12.303], [1.599, 4.746, 12.363], [1.581, 7.897, 12.344], [0.776, 8.196, 14.445], [-1.276, 11.861, 14.423], [3.198, 9.469, 14.866], [1.332, 13.368, 14.44], [-0.701, 17.05, 14.463], [-3.428, 13.247, 14.739], [1.128, 10.828, 14.329], [-1.079, 14.41, 14.33], [3.513, 12.003, 14.713], [-1.546, 9.445, 14.518], [1.572, 6.384, 16.82], [-0.316, 10.188, 16.653], [-2.174, 13.983, 16.774], [2.167, 11.426, 16.744], [0.295, 15.228, 16.645], [1.815, 8.881, 16.811], [-0.011, 12.711, 16.613], [-1.847, 16.564, 16.82], [2.531, 13.988, 16.676], [-2.55, 11.444, 16.682], [0.714, 8.105, 18.898], [-1.184, 11.902, 18.898], [3.246, 9.37, 18.898], [1.347, 13.168, 18.898], [-0.552, 16.965, 18.898], [-3.4, 13.168, 18.898], [1.031, 10.636, 18.898], [-0.868, 14.434, 18.898], [3.562, 11.902, 18.898], [-1.501, 9.37, 18.898], [1.664, 6.206, 20.996], [-0.235, 10.003, 20.996], [-2.134, 13.801, 20.996], [2.296, 11.269, 20.996], [0.398, 15.067, 20.996], [1.98, 8.738, 20.996], [0.081, 12.535, 20.996], [-1.818, 16.332, 20.996], [2.613, 13.801, 20.996], [-2.45, 11.269, 20.996]]}, "structure_relaxed_by_DFT": {"cell_angstrom": [[3.165, 6.329, 0.0], [-6.329, 6.329, 0.0], [0.0, 0.0, 26.496]], "elements": ["Nb", "Nb", "Nb", "Nb", "Nb", "Nb", "C", "C", "C", "C", "C", "C", "Nb", "Nb", "Nb", "Nb", "Nb", "Nb", "C", "C", "C", "C", "C", "C", "Nb", "Nb", "Nb", "Nb", "Nb", "Nb", "C", "C", "C", "C", "C", "C", "Nb", "Nb", "Nb", "Nb", "Nb", "Nb", "C", "C", "C", "C", "C", "C", "Pd", "Pd", "Pd", "Pd", "Pd", "Cu", "Cu", "Cu", "Cu", "Cu", "Pd", "Pd", "Pd", "Pd", "Pd", "Cu", "Cu", "Cu", "Cu", "Cu", "Pd", "Pd", "Pd", "Pd", "Pd", "Cu", "Cu", "Cu", "Cu", "Cu", "Pd", "Pd", "Pd", "Pd", "Pd", "Cu", "Cu", "Cu", "Cu", "Cu"], "positions_angstrom": [[-1.583, 4.746, 5.676], [-1.583, 7.911, 5.676], [-1.583, 11.076, 5.676], [-4.747, 7.911, 5.676], [1.582, 4.746, 5.676], [1.582, 7.911, 5.676], [-3.165, 6.328, 5.5], [-3.165, 9.492, 5.5], [3.164, 6.328, 5.5], [-0.001, 3.163, 5.5], [-0.001, 6.328, 5.5], [-0.001, 9.492, 5.5], [-3.164, 3.164, 7.774], [-3.164, 6.329, 7.774], [-3.164, 9.494, 7.774], [0.0, 0.0, 7.774], [0.0, 3.164, 7.774], [0.0, 6.329, 7.774], [-1.582, 4.747, 7.774], [-1.582, 7.911, 7.774], [-4.747, 4.747, 7.774], [-4.747, 7.911, 7.774], [1.582, 4.747, 7.774], [-1.582, 1.582, 7.774], [-1.578, 4.726, 9.955], [-1.568, 7.913, 9.936], [-4.761, 4.745, 9.936], [-4.752, 7.932, 9.956], [1.583, 4.744, 9.957], [-1.583, 1.585, 9.957], [-3.165, 6.329, 10.016], [-3.165, 9.493, 10.03], [-0.002, 0.001, 10.05], [-0.0, 3.164, 10.07], [0.002, 6.327, 10.049], [-3.165, 3.164, 10.03], [-3.188, 3.192, 12.144], [-3.163, 6.33, 12.114], [-3.14, 9.464, 12.144], [-6.322, 6.335, 12.172], [-0.0, 3.166, 12.212], [-0.003, 6.32, 12.17], [-1.597, 4.736, 12.241], [-1.594, 7.9, 12.281], [-1.567, 11.086, 12.28], [-4.729, 7.92, 12.242], [1.595, 4.751, 12.307], [1.571, 7.905, 12.303], [0.777, 8.197, 14.395], [-1.307, 11.875, 14.382], [3.181, 9.473, 14.817], [1.33, 13.412, 14.383], [-0.754, 17.097, 14.406], [-3.437, 13.266, 14.741], [1.117, 10.862, 14.295], [-1.087, 14.428, 14.295], [3.455, 12.025, 14.739], [-1.577, 9.479, 14.511], [1.616, 6.272, 16.783], [-0.272, 10.085, 16.595], [-2.129, 13.883, 16.727], [2.198, 11.324, 16.735], [0.339, 15.126, 16.606], [1.864, 8.763, 16.758], [0.036, 12.605, 16.549], [-1.798, 16.44, 16.758], [2.574, 13.876, 16.628], [-2.507, 11.334, 16.629], [0.675, 8.156, 18.84], [-1.223, 11.954, 18.84], [3.207, 9.422, 18.84], [1.308, 13.219, 18.84], [-0.59, 17.017, 18.84], [-3.439, 13.219, 18.84], [0.992, 10.688, 18.84], [-0.907, 14.485, 18.84], [3.523, 11.954, 18.84], [-1.54, 9.422, 18.84], [1.625, 6.258, 20.937], [-0.274, 10.055, 20.937], [-2.173, 13.852, 20.937], [2.258, 11.321, 20.937], [0.359, 15.118, 20.937], [1.941, 8.789, 20.937], [0.042, 12.586, 20.937], [-1.856, 16.384, 20.937], [2.574, 13.852, 20.937], [-2.489, 11.321, 20.937]]}, "run_times": ["search of a film's placings with PET-MAD (88 atoms): 66 s on 16 vCPUs (AMD EPYC).", "r²SCAN+rVV10 relaxation of a slab, 5 runs (40 to 88 atoms): 35 to 463 s each on 16 vCPUs (AMD EPYC, Intel Xeon)."]}